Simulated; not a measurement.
{"series": "Si(CH3)(OH)* → SiCH3* + OH*, on the clean faces of conductors", "what_changes": "the face", "about": "These values are gathered from the members' own records, and the series may have further members that aren't given here. A pair of members is compared in the methods that have both. The methods disagree on it if two put it in opposite orders, each by more than any stated margin, and it's otherwise too close to tell if one is within that margin. Signs are counted likewise. A percentage is null where the mean size is within the margin. Agreement between methods doesn't show that they're right.", "quantities": [{"quantity": "the reaction's energy, in eV", "methods_and_checks": ["Plane-wave PAW DFT. rev-vdW-DF2 made the structures and vibrations, from starts that learned potentials proposed, and r²SCAN+rVV10, optB88-vdW and RPBE are single points on those structures. optB88-vdW is close kin to rev-vdW-DF2, so their agreement shows little, and RPBE has no dispersion, so it binds large fragments too weakly. A star marks what is adsorbed. Each fragment is alone in its cell on a clean face, where a film that grows is crowded and rough. Energies are electronic, with no zero-point energy unless they say so. Against 9 binding energies of H, O and small molecules on Ru, Rh and Ir, derived from measurements, the mean absolute error was 0.33 eV (29% of the mean size) in rev-vdW-DF2, 0.49 (43%) in r²SCAN+rVV10, 0.33 (29%) in optB88-vdW and 0.29 (25%) in RPBE. In rev-vdW-DF2, all of them were too strong. RPBE's error is mostly that of NH₃ and two alkanes, which it binds too weakly or not at all. In rev-vdW-DF2, 7 differences between them of over 0.2 eV (0.61 on average) were 25% off, and 100% had the right sign. So rev-vdW-DF2 missed our pass mark (0.2 eV and 25%, with differences under 50% off and 85% right in sign). Trends between faces are barely tested. No measured case had a halogen, a precursor or a large ligand, or was on Mo or a compound."], "members": [{"member": "Mo(110)", "rev-vdW-DF2": -0.71, "r²SCAN+rVV10": -0.8, "optB88-vdW": -0.7, "RPBE": -0.72}, {"member": "Ru(0001)", "rev-vdW-DF2": 0.18, "r²SCAN+rVV10": 0.16, "optB88-vdW": 0.23, "RPBE": 0.29}, {"member": "W(110)", "rev-vdW-DF2": -0.72, "r²SCAN+rVV10": -0.87, "optB88-vdW": -0.68, "RPBE": -0.63}], "agreement": {"margin": 0.05, "all methods but RPBE": {"on_each_member's_sign": {"agree": 3, "disagree": 0}, "on_each_pair's_order": {"agree": 2, "disagree": 0, "too_close_to_tell": 1}}, "all methods": {"on_each_member's_sign": {"agree": 3, "disagree": 0}, "on_each_pair's_order": {"agree": 2, "disagree": 1}}, "r²SCAN+rVV10 against rev-vdW-DF2": {"on_each_member's_sign": {"agree": 3, "disagree": 0}, "on_each_pair's_order": {"agree": 2, "disagree": 0, "too_close_to_tell": 1}, "mean_difference": -0.0867, "mean_absolute_difference_as_percent_of_the_mean_size": 16.1, "mean_absolute_difference_in_changes_between_members_as_percent_of_their_mean_size": 14.4}, "optB88-vdW against rev-vdW-DF2": {"on_each_member's_sign": {"agree": 3, "disagree": 0}, "on_each_pair's_order": {"agree": 2, "disagree": 0, "too_close_to_tell": 1}, "mean_difference": 0.0333, "mean_absolute_difference_as_percent_of_the_mean_size": 6.2, "mean_absolute_difference_in_changes_between_members_as_percent_of_their_mean_size": 4.4}, "RPBE against rev-vdW-DF2": {"on_each_member's_sign": {"agree": 3, "disagree": 0}, "on_each_pair's_order": {"agree": 2, "disagree": 0, "too_close_to_tell": 1}, "mean_difference": 0.0633, "mean_absolute_difference_as_percent_of_the_mean_size": 13.0, "mean_absolute_difference_in_changes_between_members_as_percent_of_their_mean_size": 13.3}}}, {"quantity": "the barrier, as the rise from the reactants to the highest of them, the top and the products, in eV", "methods_and_checks": ["Plane-wave PAW DFT. rev-vdW-DF2 made the structures and vibrations, from starts that learned potentials proposed, and r²SCAN+rVV10, optB88-vdW and RPBE are single points on those structures. optB88-vdW is close kin to rev-vdW-DF2, so their agreement shows little, and RPBE has no dispersion, so it binds large fragments too weakly. A star marks what is adsorbed. Each fragment is alone in its cell on a clean face, where a film that grows is crowded and rough. Energies are electronic, with no zero-point energy unless they say so. Against 15 barriers of small molecules on Ru, Rh, Ir and NiAl, derived from measurements (three are those of functionals that match molecular beams, one of them RPBE), the mean absolute error was 0.41 eV (46% of the mean size) in rev-vdW-DF2, 0.50 (55%) in r²SCAN+rVV10, 0.35 (39%) in optB88-vdW and 0.16 (18%) in RPBE. On average rev-vdW-DF2 put the 7 from the gas 0.56 eV (77%) too low, the 5 splittings on the surface 0.29 eV (31%) too low and the 3 recombinations 0.28 eV (22%) too high. In rev-vdW-DF2, 29 differences between them of over 0.2 eV (0.87 on average) were 58% off, and 86% had the right sign. So rev-vdW-DF2 missed our pass mark (0.2 eV and 25%, with differences under 50% off and 85% right in sign). RPBE met it. Trends between faces are barely tested. No measured case had a halogen, a precursor or a large ligand, or was on Mo or a silicide."], "members": [{"member": "Mo(110)", "rev-vdW-DF2": 0.2, "r²SCAN+rVV10": 0.25, "optB88-vdW": 0.19, "RPBE": 0.19}, {"member": "Ru(0001)", "rev-vdW-DF2": 0.68, "r²SCAN+rVV10": 0.74, "optB88-vdW": 0.72, "RPBE": 0.78}, {"member": "W(110)", "rev-vdW-DF2": 0.17, "r²SCAN+rVV10": 0.19, "optB88-vdW": 0.18, "RPBE": 0.14}], "agreement": {"margin": 0.05, "all methods but RPBE": {"on_each_member's_sign": {"agree": 3, "disagree": 0}, "on_each_pair's_order": {"agree": 2, "disagree": 0, "too_close_to_tell": 1}}, "all methods": {"on_each_member's_sign": {"agree": 3, "disagree": 0}, "on_each_pair's_order": {"agree": 2, "disagree": 0, "too_close_to_tell": 1}}, "r²SCAN+rVV10 against rev-vdW-DF2": {"on_each_member's_sign": {"agree": 3, "disagree": 0}, "on_each_pair's_order": {"agree": 2, "disagree": 0, "too_close_to_tell": 1}, "mean_difference": 0.0433, "mean_absolute_difference_as_percent_of_the_mean_size": 12.4, "mean_absolute_difference_in_changes_between_members_as_percent_of_their_mean_size": 7.8}, "optB88-vdW against rev-vdW-DF2": {"on_each_member's_sign": {"agree": 3, "disagree": 0}, "on_each_pair's_order": {"agree": 2, "disagree": 0, "too_close_to_tell": 1}, "mean_difference": 0.0133, "mean_absolute_difference_as_percent_of_the_mean_size": 5.7, "mean_absolute_difference_in_changes_between_members_as_percent_of_their_mean_size": 9.8}, "RPBE against rev-vdW-DF2": {"on_each_member's_sign": {"agree": 3, "disagree": 0}, "on_each_pair's_order": {"agree": 2, "disagree": 0, "too_close_to_tell": 1}, "mean_difference": 0.02, "mean_absolute_difference_as_percent_of_the_mean_size": 13.3, "mean_absolute_difference_in_changes_between_members_as_percent_of_their_mean_size": 25.5}}}]}